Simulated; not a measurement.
{"formula": "NbPdPt6", "space_group": "Fmmm", "property": "electric field gradients and quadrupole couplings", "method": {"name": "r²SCAN", "program": "our DFT code", "known_error": "These runs use's own PAW data, which differ from the ground state's."}, "notes": ["The gradients are for atoms at rest. Vzz is the tensor's principal value of largest size. A coupling is the size of eQVzz/h, for the isotope's tabulated quadrupole moment Q (Stone, IAEA, INDC(NDS)-0833, 2021). A site's number counts its element's sites in the structure's order.", "Spin–orbit coupling is left out, which can move the gradients at and beside Pt. In our tests it moved some heavy elements' by next to nothing, and Bi's in Bi₂Se₃ by over half."], "caution": "Some of these results are doubtful; see the notes after them.", "structure": {"cell": {"a": 5.57, "b": 7.92, "c": 11.176}, "sites": [["Nb", "4a", 0, 0, 0], ["Pd", "4b", 0, 0, 0.5], ["Pt", "8i", 0, 0, 0.2472], ["Pt", "16j", 0.25, 0.25, 0.1237]], "relaxed_in": "r²SCAN", "starting_structure": "a calculated one from the Alexandria database"}, "values": {"sites": {"Nb": {"Vzz_1e21_V_per_m2": 5.14, "asymmetry": 0.6, "isotope": "93Nb", "quadrupole_coupling_size_MHz": 39.7, "highest_NQR_line_MHz": 6.42}, "Pd": {"Vzz_1e21_V_per_m2": 8.06, "asymmetry": 0.37, "isotope": "105Pd", "quadrupole_coupling_size_MHz": 129, "highest_NQR_line_MHz": 37.6}, "Pt1": {"Vzz_1e21_V_per_m2": 6.84, "asymmetry": 0.41, "Vzz_axis": "along c (along its bonds to Nb and Pd)"}, "Pt2": {"Vzz_1e21_V_per_m2": 3.86, "asymmetry": 0.13, "Vzz_axis": "at 90° to its shortest bond (to Pt)"}}}, "ground_state": {"method": "r²SCAN", "program": "our DFT code", "energy_above_hull_meV_per_atom": 47, "magnetic_order": "none"}, "notes_on_the_results": {"notes": ["By Löwdin's projections in our DFT code, Pt1's d orbitals hold 8.99 electrons, and dxy + dx²−y² − (dxz + dyz)/2 − dz² is +0.03, with z along the axis of Vzz; Pt2's d orbitals hold 8.95 electrons, and dxy + dx²−y² − (dxz + dyz)/2 − dz² is +0.06, with z along the axis of Vzz. These counts move charge from anions to cations, so they compare only between sites with like neighbours, and to about 0.03 electron. A positive imbalance makes Vzz more positive, but uneven p orbitals, which aren't counted, often outweigh it.", "The gradient at Pd, Pt1 and Pt2 is what is left of large parts that cancel. In our repeats of gradients over 0.3 × 10²¹ V/m² that passed our other checks, our DFT code's and VASP's sizes differed by over a quarter at 3 of 36 sites of Pd.", "At Nb and Pd, a coarser mesh of k-points may change the gradient by up to a quarter, or by 0.04 × 10²¹ V/m² where it is small.", "We haven't compared a gradient at Pt1 and Pt2 with measurement, so the known error doesn't cover it."]}, "run_times": {"this_property": ["Our DFT code, r²SCAN single point with electric field gradients (8 atoms, 3,456 k-points): 77 s on 4 vCPUs (Intel Xeon).", "Our DFT code, r²SCAN single point with electric field gradients on a coarser k-mesh as a check (8 atoms, 1,536 k-points): 82 s on 4 vCPUs (Intel Xeon).", "Our DFT code, r²SCAN single point (8 atoms, 800 k-points): 39 s on 4 vCPUs (AMD EPYC).", "Together these used 13 vCPU-minutes."]}}